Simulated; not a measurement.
{"formula": "Sr2Cu4BiSb3", "space_group": "P-4m2", "property": "Bader charges", "method": {"name": "r²SCAN, with Bader's analysis of the density", "program": "our DFT code", "known_error": "In our tests on over 100 crystals, our DFT code's and VASP's mean charges of an element differed by 0.01 e in the median, and by about 0.3 e at most, in perchlorates, where our DFT code's match a calculation with all the electrons."}, "notes": ["Sites are numbered by element in the order of the structure's list, and are given only where an element's atoms differ by 0.05 e or more.", "A Bader charge is not an oxidation state: in a salt it's usually smaller, and in an alloy it also counts how the atoms share the space.", "Our own script averages the atoms' charges, and gives any maximum of the density on a bond between two like atoms of a non-metal or metalloid to those atoms.", "Electrons between the atoms, as in an electride, count as an atom's unless the density has a maximum there.", "The values leave out spin–orbit coupling."], "values": {"mean_charges_e": {"Sr": 1.43, "Cu": -0.14, "Bi": -0.23, "Sb": -0.69}, "charges_of_unlike_sites_e": {"Cu1": -0.07, "Cu2": -0.07, "Cu3": -0.21, "Sb1": -0.46, "Sb2": -0.8}, "mean_basin_volumes_Å3": {"Sr": 19.8, "Cu": 17.1, "Bi": 29.5, "Sb": 30.8}}, "structure": {"cell": {"a": 4.591, "c": 10.899}, "sites": [["Sr", "2g", 0, 0.5, 0.2319], ["Cu", "1a", 0, 0, 0], ["Cu", "1b", 0.5, 0.5, 0], ["Cu", "2g", 0, 0.5, 0.6387], ["Bi", "1c", 0.5, 0.5, 0.5], ["Sb", "1d", 0, 0, 0.5], ["Sb", "2g", 0, 0.5, 0.8727]], "relaxed_in": "r²SCAN", "starting_structure": "a calculated one from the Alexandria database"}, "ground_state": {"method": "r²SCAN", "program": "our DFT code", "energy_above_hull_meV_per_atom": 37, "magnetic_order": "none"}, "run_times": {"this_property": ["Our DFT code, r²SCAN single point with Bader charges (10 atoms, 384 k-points): 51 s on 4 vCPUs (AMD EPYC)."]}}